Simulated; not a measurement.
{"formula": "YCo3B2", "space_group": "P6/mmm", "property": "sound speeds, the Debye temperature, and rough estimates of the thermal conductivity", "method": {"name": "Christoffel's equation for sound, starting from the crystal as relaxed in vdW-DF-cx", "program": "VASP 6.6.1", "run_in": "vdW-DF-cx", "by_quantity": ["Debye temperature, longitudinal speed of sound, transverse speed of sound: vdW-DF-cx, from the elastic constants"], "in_general": "The elastic constants, from strained cells in the ground state's own method, give the speeds and the Debye temperature. Cahill's model gives the conductivity of a glass, and Slack's formula a rough one for the crystal, with no scattering calculated and the anharmonicity guessed from Poisson's ratio. In our test on 51 measured crystals, with r²SCAN's elastic constants, Slack's was typically off by a factor of 2.6, either way. The ground state's own program gives the stresses. Our own scripts fit the elastic constants to them, and apply the published formulas."}, "values": {"longitudinal_sound_speed_of_a_polycrystal_in_km/s": 7.27, "shear_sound_speed_of_a_polycrystal_in_km/s": 4.19, "Debye_mean_of_the_sound_speeds_in_km/s": 4.65, "highest_sound_speed_in_any_direction_in_km/s": 7.44, "lowest_sound_speed_in_any_direction_in_km/s": 3.72, "acoustic_impedance_of_a_polycrystal_in_MRayl": 54.3, "Debye_temperature_from_the_elastic_constants_in_K": 629, "least_lattice_thermal_conductivity_at_300_K_by_Cahill's_model_in_W/(m_K)": 1.4, "lattice_thermal_conductivity_at_300_K_by_Slack's_formula_in_W/(m_K)": null}, "structure": {"cell": {"a": 4.952, "c": 3.007}, "sites": [["Y", "1a", 0, 0, 0], ["Co", "3g", 0.5, 0, 0.5], ["B", "2c", "1/3", "2/3", 0]], "relaxed_in": "vdW-DF-cx", "starting_structure": "a measured one from the Crystallography Open Database"}, "notes_on_the_results": {"notes": ["Sound, from the elastic constants by VASP's vdW-DF-cx: in a polycrystal 7.27 km/s lengthwise and 4.19 in shear, from a bulk modulus of 219 GPa, a shear modulus of 131 GPa and a density of 7.47 g/cm³. Its acoustic impedance is 54.3 MRayl.", "The three waves' speeds in km/s are 7.41, 4.52 and 4.30 along a; 6.57, 4.30 and 4.30 along c. Over all directions they range from 3.72 to 7.44.", "Debye temperature: 629 K, from a mean speed of 4.65 km/s, which is over the single crystal's directions and weights the slowest waves most.", "Cahill's model gives 1.40 W/(m K) at 300 K for the conductivity that its lattice would have as a glass, which is roughly the least that it could have.", "In vdW-DF-cx it is a metal, whose electrons carry and scatter heat, so Slack's estimate is left out."]}, "run_times": {"this_calculation": ["The learned potential PET-OMat, finite-difference Hessian to precondition DFT's relaxation, 4 runs (6 atoms): 1 to 8 s each on 4 vCPUs (Intel Xeon), summing to 18 s.", "VASP, vdW-DF-cx relaxation in a fixed cell for the elastic constants, 4 runs (6 atoms, 4,312 k-points): from 3.3 min (1 step) to 43 min (2 steps) on 16 vCPUs (AMD EPYC), summing to 72 min.", "Together these used 19 vCPU-hours."]}}